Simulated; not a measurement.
{"formula": "La4Ti3O12", "space_group": "R-3", "property": "relaxed structure and formation energy", "method": {"name": "r²SCAN", "program": "dft", "known_error": "On oxides and halides in our tests, it missed measured formation enthalpies by 0.07 eV per atom and volumes by 1% on average. Its competing phases and elements may have used one too. Put on one zero, their energies agreed within 0.13 meV per atom in nine of ten, but about one magnetic run in fifty ended in another state."}, "notes": ["A learned potential took the relaxation's first steps, and DFT finished it. No distortion of lower symmetry was looked for, except any that an order of spins or orbitals brings, so the crystal may be unstable against one.", "The hull is built from a list of measured and predicted phases of these elements, in the same method. Most of those were relaxed by a learned potential and then loosely by DFT, which in a few left the potential's cell as it was.", "In our tests the cohesive energies of 22 transition metals missed by 0.4 eV per atom on average, and a compound carries its elements' errors in proportion.", "A label such as La1 counts that element's sites, in the structure's order.", "The formation energy is relative to double hcp La, ω-Ti (lower in r²SCAN than its usual form) and O₂ molecules.", "In a wide-gap oxide of Ti, V, Nb, Ta, Mo or W, the gap in r²SCAN is typically 0 to 15% below the measured edge of absorption, by our tests."], "structure": {"cell": {"a": 5.562, "c": 26.213}, "sites": [["La", "6c", 0, 0, 0.134], ["La", "6c", 0, 0, 0.2877], ["Ti", "3a", 0, 0, 0], ["Ti", "6c", 0, 0, 0.4245], ["O", "18f", -0.001, 0.4408, 0.2921], ["O", "18f", 0.0057, 0.5698, 0.8778]], "relaxed_in": "r²SCAN", "before_relaxation": {"source": "a measured one from the Crystallography Open Database", "space_group": "R-3", "cell": {"a": 5.561, "c": 26.24}, "sites": [["La", "6c", 0, 0, 0.1337], ["La", "6c", 0, 0, 0.287], ["Ti", "3a", 0, 0, 0], ["Ti", "6c", 0, 0, 0.4248], ["O", "18f", 0.0004, 0.4437, 0.292], ["O", "18f", 0.0059, 0.5635, 0.8771]]}}, "values": {"formation_energy_eV_per_atom": -3.647, "energy_above_hull_meV_per_atom": 9, "cohesive_energy_eV_per_atom": 7.01, "band_gap_eV": 3.44, "gap_is_direct": true, "least_direct_gap_eV": 3.44, "density_g_per_cm3": 6.32, "volume_Å3_per_atom": 12.32, "magnetic_order": "none", "dimensions_of_bonding": 3, "is_polar": false, "nearest_neighbours_Å": {"Ti–O": 1.86, "La–O": 2.43}, "neighbours": {"La1": "9 O (3 at 2.43, 3 at 2.59 and 3 at 2.93 Å) [3 more O at 3.17 Å]", "La2": "9 O (3 at 2.46, 3 at 2.58 and 3 at 2.81 Å) [3 more O at 3.11 Å]", "Ti1": "6 O at 1.96 Å [TiO₆ octahedron]", "Ti2": "6 O (3 at 1.86 and 3 at 2.10 Å) [TiO₆ octahedron, uneven bonds, angles 85 to 102°]", "O1": "2 Ti at 1.96 and 2.10 Å (161° apart) and 3 La (1 at 2.46, 1 at 2.81 and 1 at 2.93 Å)", "O2": "1 Ti at 1.86 Å and 3 La (1 at 2.43, 1 at 2.58 and 1 at 2.59 Å)"}, "shortest_distances_of_other_pairs_Å": {"La–Ti": 3.4, "La–La": 3.64, "Ti–Ti": 3.96}, "lowest_mixture_of_other_formulas": [{"formula": "La2Ti2O7", "space_group": "P2_1", "share_of_atoms": 0.579, "formation_energy_eV_per_atom": -3.639, "structure_is_from": "the Materials Project"}, {"formula": "La2TiO5", "space_group": "Pnma", "share_of_atoms": 0.421, "formation_energy_eV_per_atom": -3.678, "structure_is_from": "the Materials Project"}], "energy_above_that_mixture_meV_per_atom": 9}, "measured": ["Measured at an unlisted temperature: a = 5.561 Å and c = 26.240 Å (Physik (Berlin) 276, 260, 2000; COD 1526720). The relaxed volume is 0.1% smaller. In the measured cell, the relaxed fractional coordinates put every atom within 0.04 Å of its measured place.", "The measured optical gap is 3.9 eV, at an unstated temperature, from a diffuse-reflectance Tauc plot, on a powder, taken here to be of the form with space group R-3 (Ji et al., Physical Chemistry Chemical Physics, 2019).", "Measured: band gap 3.95 eV (powder, diffuse reflectance onset).", "Measured: volume 12.33 Å³/atom (diffraction)."], "notes_on_the_results": {"notes": ["Through its 9 O, La1 shares faces with 1 La and 1 Ti, edges with 6 La and 3 Ti, and corners with 3 La and 3 Ti. Through its 9 O, La2 shares faces with 1 La and 1 Ti, edges with 6 La and 6 Ti, and corners with 3 La. Through its 6 O, Ti1 shares faces with 2 La, edges with 6 La, and corners with 6 Ti (Ti–O–Ti 161°). Through its 6 O, Ti2 shares a face with 1 La, edges with 6 La, and corners with 3 La and 3 Ti (Ti–O–Ti 161°).", "Learned potentials relaxed some other structures of this formula and put them higher, and DFT didn't calculate them. The nearest is in space group P-1, and is estimated to lie about 70 meV per atom higher.", "The relaxed crystal is itself among the listed phases, one from the Materials Project, and the Materials Project or the COD lists a sample in its space group.", "No moments survive from a start with parallel spins.", "The band gap is direct, at Γ."]}, "run_times": {"relaxation_and_ground_state": ["r²SCAN single point (19 atoms, 49 k-points, spin-polarised): 15 s on 4 vCPUs (Intel Xeon 6975P-C).", "r²SCAN single point (19 atoms, 196 k-points): 5 s on 16 vCPUs (AMD EPYC).", "r²SCAN relaxation (19 atoms, 49 k-points, 6 steps): 11 s on 16 vCPUs (AMD EPYC).", "r²SCAN single point with band energies, 2 runs (19 atoms, 49 k-points): 8 s (bands at 4 k-points) and 52 s (bands at 46 k-points) on 4 vCPUs (Intel Xeon).", "Together these used 9.3 vCPU-minutes."]}}